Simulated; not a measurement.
{"material": "amorphous H₃₅Si₃₀N₂₅O₁₀ at 2.206 g/cm³", "nominal_atomic_percent": {"H": 35.0, "N": 25.0, "O": 10.0, "Si": 30.0}, "how_its_cells_were_made": "Learned potentials (NEPs) cooled 6 melts of about 132 atoms (starting temperature 3500 to 4000 K) at 7.6 to 35 K/ps, at the stated density. Of several coolings of each, the amorphous one of lowest energy was annealed by the learned potential PET-MAD. The amorphous ones were 6 from the NEP fitted to PBEsol. VASP, in r²SCAN+rVV10 without spin, then relaxed each glass's atoms at 0 K. Springs hindered gas molecules from forming while it was hot, and O from bonding to C or H. The density is an input. So fast a quench leaves far more dangling bonds than a real film has, and the composition may really crystallise or unmix.", "remarks": ["Some of these results are doubtful; see the notes after them."], "cells": 6, "density": {"method": "It's an input.", "g_per_cm3": 2.21}, "pressure": {"method": "The static pressure at that density, in r²SCAN+rVV10 by our DFT code.", "known_error": "It was within 1.5 GPa of VASP's in 19 films. It depends on the quench, and isn't a prediction of a deposited film's stress.", "gpa": 2.5}, "thermal_conductivity": {"method": "Calculated by the harmonic theory of Allen and Feldman, in r²SCAN+rVV10 without spin, by our plane-wave PAW DFT code. That relaxed each cell's atoms again at its volume, to 0.003 eV/Å, and found its force constants by perturbation theory, at 500 eV and the k-point (¼, ¼, ¼). They were interpolated to 4×4×4 wavevectors, with the long-ranged forces of the Born charges. A mode's diffusivity sums its couplings to the others by the heat flux, and we gave that sum's delta function a Gaussian's standard deviation of 1.8 meV, which is four spacings of the lower half of the modes. The modes have Bose–Einstein statistics, and the structure is frozen at every temperature. Anharmonicity, the long free paths of sound waves, any electrons' heat and a film's interfaces are left out.", "known_error": "It failed its check, and can read far too low. For 17 films of silicon nitride, silicon and carbon at room temperature, it gave a median 0.7 of the measured value, and 0.4 to 1.0 for eight in ten. It told them apart no better than one constant does. Hydrogenated silicon came out at a third of the measured value, and a bulk diamond-like carbon at under a tenth. Three carbon films read 0.8 to 1.5 at room temperature, and 0.4 to 0.9 at 100 K.", "numerical_tests": "In tests on ten networks' cells, more k-points moved the value at 300 K by 1% or less, and the Born charges' forces by up to 3%. Twice the atoms raised silicon's by 11%. VASP's force constants, with our own sum, agreed within about 1% in one cell.", "at_300_k_w_per_m_k": 0.712, "its_standard_error_over_the_cells": 0.01, "by_cell_at_300_k_w_per_m_k": {"1": 0.681, "2": 0.682, "3": 0.734, "4": 0.725, "5": 0.703, "6": 0.749}, "thermal_diffusivity_at_300_k_mm2_per_s": 0.378, "by_temperature_w_per_m_k": {"100 K": 0.329, "150 K": 0.469, "200 K": 0.571, "250 K": 0.65, "300 K": 0.712, "400 K": 0.803, "500 K": 0.861, "600 K": 0.9}}, "minimum_thermal_conductivity": {"method": "Cahill and Pohl's formula, for comparison, with the speeds of sound from Voigt's averages of VASP's r²SCAN+rVV10 elastic constants. For those a learned potential proposed how the ions follow a strain.", "known_error": "For 17 films, the value at 300 K was a median 0.75 of the measured one, and 0.55 to 1.5 for eight in ten. It told them apart no better than one constant does.", "longitudinal_and_transverse_speeds_km_per_s": [6.69, 3.73], "at_300_k_w_per_m_k": 1.3, "at_high_temperature_w_per_m_k": 1.6}, "thermodynamics": {"method": "Our harmonic sums over the same r²SCAN+rVV10 modes of our DFT code, at constant volume.", "known_error": "They weren't checked against measurements. They leave out anharmonicity, expansion, the glass transition and the configurational entropy.", "heat_capacity_j_per_g_k": {"100 K": 0.258, "150 K": 0.424, "200 K": 0.579, "250 K": 0.724, "300 K": 0.853, "400 K": 1.06, "500 K": 1.21, "600 K": 1.32}, "vibrational_entropy_at_300_k_j_per_k_and_mole_of_atoms": 10.0, "zero_point_energy_mev_per_atom": 155.0}, "vibrations": {"method": "Our sums over the same harmonic r²SCAN+rVV10 modes and Allen–Feldman diffusivities of our DFT code, with the cells pooled. A participation ratio is 1 where all atoms share a mode's energy equally.", "known_error": "They weren't checked against measurements. In four cells of various glasses, VASP's wavenumbers agreed within about 5 cm⁻¹ (root mean square). So small a cell describes the lowest band poorly, and overstates a localised mode's participation ratio.", "columns": ["per cent of the modes", "their mean diffusivity in mm²/s", "per cent of the conductivity at 300 K", "their mean participation ratio at Γ", "per cent of the infrared intensity at Γ, by the Born charges of every cell"], "by_wavenumber_per_cm": {"0 to 200": [11.4, 0.656, 40.5, 0.29, 0.3], "200 to 400": [18.7, 0.428, 37.8, 0.35, 3.2], "400 to 600": [12.3, 0.246, 11.0, 0.27, 7.2], "600 to 800": [13.9, 0.131, 4.3, 0.21, 16.2], "800 to 1000": [20.7, 0.17, 5.0, 0.22, 45.0], "1000 to 1200": [10.4, 0.16, 1.5, 0.13, 15.5], "1200 to 1400": [0.9, 0.035, 0.0, 0.02, 1.2], "1400 to 1600": [0.1, 0.002, 0.0, 0.01, 0.1], "1600 to 1800": [0.1, 0.017, 0.0, 0.01, 0.6], "2000 to 2200": [0.8, 0.004, 0.0, 0.01, 1.4], "2200 to 2400": [7.9, 0.008, 0.0, 0.02, 5.7], "2400 to 2600": [0.7, 0.001, 0.0, 0.01, 0.3], "3000 to 3200": [0.1, 0.003, 0.0, 0.01, 0.5], "3200 to 3400": [0.3, 0.001, 0.0, 0.01, 0.7], "3400 to 3600": [1.6, 0.0, 0.0, 0.01, 1.7]}}, "dielectric_response": {"method": "Perturbation theory in r²SCAN+rVV10 by our DFT code, on a shifted 2×2×2 mesh, with the ions' part from the harmonic modes at Γ. One soft mode can dominate that part in a cell, so these are medians over every cell.", "known_error": "These weren't checked against measurements, and defect levels in a quenched cell's gap can inflate them. In 16 cells the electronic constant was a median 7% above that of a method in VASP, and the static one 11%.", "electronic_dielectric_constant": 3.34, "static_dielectric_constant": 5.81, "mean_born_charges_e": {"H": -0.27, "N": -2.2, "O": -1.91, "Si": 2.78}}, "notes_on_the_results": {"remarks": ["The cells together hold free molecules, which a real film might lose: 1 H4Si."]}, "run_times": ["r²SCAN+rVV10 relaxation, perturbation theory with a field and Allen–Feldman sums in our DFT code, 6 runs (130 to 134 atoms): 796 to 1,007 s each on 16 vCPUs (AMD EPYC)."]}